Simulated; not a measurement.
{"formula": "CaScSe2", "space_group": "R-3m", "property": "relaxed structure and formation energy", "method": {"name": "r²SCAN", "program": "dft", "known_error": "On compounds other than oxides and halides in our tests, it missed measured formation enthalpies by 0.06 eV per atom and volumes by 1.6% on average. Its competing phases and elements may have used any of our builds. Put on one zero, their energies agreed within 0.13 meV per atom in nine of ten, but about one magnetic run in fifty ended in another state."}, "notes": ["A learned potential took the relaxation's first steps, and DFT finished it. No distortion of lower symmetry was looked for, except any that an order of spins or orbitals brings, so the crystal may be unstable against one.", "The hull is built from a list of measured and predicted phases of these elements, in the same method. Most of those were relaxed by a learned potential and then loosely by DFT, which in a few left the potential's cell as it was.", "In our tests the cohesive energies of 22 transition metals missed by 0.4 eV per atom on average, and a compound carries its elements' errors in proportion.", "The states at the Fermi level are averaged over about 0.1 eV.", "The formation energy is relative to fcc Ca, hcp Sc (ferromagnetic in r²SCAN, unlike the real metal; the moments lower that metal by about 40 meV per Sc atom) and trigonal Se.", "Our list of phases has no other structure of this formula, so none was compared.", "This is the lowest state found from six collinear starts."], "values": {"formation_energy_eV_per_atom": -2.03, "energy_above_hull_meV_per_atom": 50, "cohesive_energy_eV_per_atom": 4.82, "band_gap_eV": 0.0, "states_at_fermi_level_per_eV_per_atom": 0.48, "unenhanced_sommerfeld_coefficient_mJ_per_K2_per_mol_of_atoms": 1.13, "density_g_per_cm3": 4.43, "volume_Å3_per_atom": 22.79, "magnetic_order": "none", "dimensions_of_bonding": 3, "is_polar": false, "nearest_neighbours_Å": {"Sc–Se": 2.77, "Ca–Se": 2.91}, "neighbours": {"Ca": "6 Se at 2.91 Å [CaSe₆ octahedron, angles 87 to 93°]", "Sc": "6 Se at 2.77 Å [ScSe₆ octahedron]", "Se": "3 Sc at 2.77 Å and 3 Ca at 2.91 Å"}, "shortest_distances_of_other_pairs_Å": {"Ca–Ca": 3.98, "Sc–Sc": 3.98}, "lowest_mixture_of_other_formulas": [{"formula": "CaSe", "space_group": "Fm-3m", "share_of_atoms": 0.5, "formation_energy_eV_per_atom": -2.324, "structure_is_from": "the Materials Project"}, {"formula": "ScSe", "space_group": "P6_3/mmc", "share_of_atoms": 0.5, "formation_energy_eV_per_atom": -1.836, "structure_is_by_analogy": true}], "energy_above_that_mixture_meV_per_atom": 50}, "structure": {"cell": {"a": 3.981, "c": 19.925}, "sites": [["Ca", "3a", 0, 0, 0], ["Sc", "3b", 0, 0, 0.5], ["Se", "6c", 0, 0, 0.2442]], "relaxed_in": "r²SCAN", "before_relaxation": {"source": "a calculated one from the Alexandria database", "space_group": "R-3m", "cell": {"a": 3.993, "c": 20.035}, "sites": [["Ca", "3a", 0, 0, 0], ["Sc", "3b", 0, 0, 0.5], ["Se", "6c", 0, 0, 0.244]]}}, "notes_on_the_results": {"notes": ["Through its 6 Se, Ca shares edges with 6 Ca and 6 Sc, and corners with 6 Sc. Through its 6 Se, Sc shares edges with 6 Ca and 6 Sc, and corners with 6 Ca.", "The ScSe in the mixture lies 33 meV per atom below a measured form, which is in space group Fm-3m (COD 1537916)."]}, "run_times": {"relaxation_and_ground_state": ["The learned potential PET-MAD, first guess at the structure, which DFT may not use (4 atoms): 11 s on 4 vCPUs (AMD EPYC).", "r²SCAN single point, 8 runs: from 6 s (4 atoms, 108 k-points, spin-polarised) to 31 s (8 atoms, 196 k-points, spin-polarised, light settings) on 4 vCPUs (Intel Xeon), summing to 1.9 min.", "r²SCAN relaxation (4 atoms, 500 k-points, 5 steps): 7 s on 4 vCPUs (Intel Xeon).", "r²SCAN relaxation, 3 runs (4 atoms, 2,704 k-points, 4 steps): from 8 s to 28 s (spin-polarised) on 16 vCPUs (Intel Xeon), summing to 52 s.", "r²SCAN single point with band energies (4 atoms, 500 k-points, bands at 266 k-points): 8 s on 4 vCPUs (Intel Xeon).", "Together these used 23 vCPU-minutes."]}}